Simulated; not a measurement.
{"formula": "W2CrMn5B2", "space_group": "P4/mbm", "property": "magnetic ground state among collinear orders", "method": {"name": "r²SCAN", "program": "dft", "known_error": "On metals of V to Ni other than oxides and halides in our tests, it told rightly whether a magnet has a net moment or is an antiferromagnet in 82 of 96, made strong magnets' net moments 14% too large on average, and gave moments to 13 of 22 that have no magnetic order. Its competing phases and elements may have used any of our builds. Put on one zero, their energies agreed within 0.13 meV per atom in nine of ten, but about one magnetic run in fifty ended in another state."}, "notes": ["The moments are spins alone, and a site's is that within a sphere whose radius is about 0.4 of its atom's shortest bond.", "A label such as Mn1 counts that element's sites, in the structure's order.", "The values with spin–orbit coupling rest on a further run, with no atom moved and the spins started along c. All the others leave it out.", "r²SCAN puts the magnetic metals Cr, Fe and Co too low in energy beside many of their compounds, so one that has been made can seem unstable, most of all where that element is among its competing phases.", "Plain r²SCAN's moments in the antiferromagnetic metals that we tested were about right where the measured ones are large, but 1 to 2 μB too high where those are about 2 μB or less. Plain r²SCAN also gives moments, small or large, to many metals that have no magnetic order."], "caution": "Some of these results are doubtful; see the notes after them.", "structure": {"cell": {"a": 8.478, "c": 3.116}, "sites": [["W", "4g", 0.173, 0.673, 0], ["Cr", "2a", 0, 0, 0], ["Mn", "2c", 0, 0.5, 0.5], ["Mn", "8j", 0.0669, 0.213, 0.5], ["B", "4g", 0.3811, 0.8811, 0]], "relaxed_in": "r²SCAN", "starting_structure": "a calculated one from the Alexandria database"}, "values": {"magnetic_order": "antiferromagnetic", "kind_of_order_is_decided_in_this_method": false, "net_moment_μB_per_formula_unit": 0.0, "site_moments_μB": {"W": [0.05, -0.05], "Cr": [1.72, -1.72], "Mn1": [0.95, -0.95], "Mn2": [2.41, -2.41, 2.31, -2.31]}, "with_spin_orbit": {"sizes_of_spin_moments_μB": {"Cr": 1.72, "Mn": {"from": 0.94, "to": 2.41}}}, "without_it_on_the_same_k_points": {"sizes_of_spin_moments_μB": {"Cr": 1.72, "Mn": {"from": 0.95, "to": 2.41}}}, "list_of_orders": [{"order": "spins opposed in all of the Cr–Mn2 pairs at 2.45 Å, all of the Mn1–Mn2 pairs at 2.48 Å, none of the Mn2–Mn2 pairs at 2.62 Å and none at 2.67 Å", "energy_meV_per_magnetic_atom": -26}, {"order": "the ground state's order (spins opposed in all of the Cr–Mn2 pairs at 2.45 Å, half of the Mn1–Mn2 pairs at 2.48 Å, all of the Mn2–Mn2 pairs at 2.62 Å and none at 2.67 Å)", "energy_meV_per_magnetic_atom": -23}, {"order": "Cr opposed to Mn (spins opposed in all of the Cr–Mn2 pairs at 2.45 Å, none of the Mn1–Mn2 pairs at 2.48 Å, none of the Mn2–Mn2 pairs at 2.62 Å and none at 2.67 Å)", "energy_meV_per_magnetic_atom": 0}]}, "ground_state": {"method": "r²SCAN", "program": "dft", "energy_above_hull_meV_per_atom": 134}, "notes_on_the_results": {"notes": ["By their coarse meshes of k-points, the list's energies can be several meV off.", "The magnetic order is undecided, since the lowest states are too close to rank with confidence. One of them has a net moment of 5.6 μB per formula unit, and the values are for another. Spins are opposed in all of the Cr–Mn2 pairs at 2.45 Å and in half of the Mn1–Mn2 pairs at 2.50 Å.", "This is the lowest state found from 68 collinear starts. The list's distances and energies, per Cr or Mn atom, are from rougher runs with fewer k-points, on one structure close to the final one. With the two compared states relaxed and with the full k-points, this state lies 12.6 meV per Cr or Mn atom below the state that parallel spins led to. The order that is lowest in the list ends 1.2 meV per Cr or Mn atom above this one. Some spins of a parallel start turned over by themselves, so there is no relaxed parallel state to compare with. The list leaves out further states, from +56 up."]}}